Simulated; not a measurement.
{"formula": "CsTlCuCl4", "space_group": "P2_1/m", "property": "altermagnetism and spin splitting", "method": {"name": "r²SCAN+U+rVV10 (U = 3 eV on Cu)", "program": "dft", "known_error": "Its classing of a given order agreed with a second analysis for all 137 antiferromagnets in our tests, so it is as sure as the calculated order and structure."}, "notes": ["In the calculated order, spins are opposed in half of the Cu–Cu pairs at 5.63 Å and in all at 6.09 Å. The real crystal's pattern can be another.", "The values leave out spin–orbit coupling.", "The remaining notes are on the crystal's structure and ground state.", "In our tests on five chlorides and bromides, the gap in r²SCAN with a U was up to 1.5 eV too narrow.", "r²SCAN+U+rVV10 can choose the wrong magnetic order, or give one to a crystal that really has none.", "Where Cu is beyond divalent, the gap and the moments can be false: r²SCAN with a U gave both to LaCuO₃, whose films are paramagnetic metals (Wang et al., arXiv:2504.07369, 2025)."], "structure": {"cell": {"a": 6.093, "b": 7.271, "c": 9.347, "beta": 100.46}, "sites": [["Cs", "2e", 0.248, 0.25, 0.4111], ["Tl", "2e", 0.6723, 0.25, 0.9671], ["Cu", "2e", 0.1129, 0.25, 0.7949], ["Cl", "2e", 0.1996, 0.25, 0.0397], ["Cl", "2e", 0.8063, 0.25, 0.625], ["Cl", "4f", 0.2682, 0.5182, 0.7473]], "relaxed_in": "r²SCAN+U+rVV10 (U = 3 eV on Cu)", "starting_structure": "a calculated one from the Alexandria database"}, "values": {"is_altermagnet": false, "largest_spin_moment_within_a_sphere_μB": 0.59}, "ground_state": {"method": "r²SCAN+U+rVV10", "program": "dft", "energy_above_hull_meV_per_atom": 37, "magnetic_order": "antiferromagnetic"}, "notes_on_the_results": {"notes": ["It isn't an altermagnet, since a translation takes one spin's atoms to the other's, which makes the two spins' bands the same at every k-point. None of the orders that were searched is one."]}}